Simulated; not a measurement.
{"formula": "Cs3Bi2I6Cl3", "space_group": "P-3m1", "property": "relaxed structure and ground state", "method": {"name": "r²SCAN", "program": "ABINIT 10.8.3", "in_general": "The crystal is relaxed with density functional theory in ABINIT, a plane-wave PAW code, using r²SCAN, a meta-GGA functional, with spin. DFT starts from a learned potential's guess (PET-MAD or PET-OMat) where that lies near the starting structure, and from the starting structure too where the guess goes far. A few collinear magnetic orders are tried wherever a moment survives, and the relaxation keeps the starting symmetry unless such an order lowers it. All this is at 0 K, for perfectly ordered crystals, without zero-point energy, spin–orbit coupling, a Hubbard U or long-range dispersion forces. ABINIT's PAW files are the JTH set, which was made with PBE.", "caveats": ["Spin–orbit coupling, which is left out, may narrow this gap. In our tests on 266 insulators with bismuth, pooled over methods from PBE and r²SCAN to hybrids and G₀W₀, it took 0.45 eV off the gap in the median, and up to 1.7."]}, "values": {"volume_Å3_per_atom": 43.57, "density_g_per_cm3": 4.59, "formation_energy_eV_per_atom": -1.309, "band_gap_eV": 2.38, "least_direct_gap_eV": 2.41, "magnetic_order": "none"}, "structure": {"cell": {"a": 8.342, "c": 10.123}, "sites": [["Cs", "1a", 0, 0, 0], ["Cs", "2d", "1/3", "2/3", 0.3128], ["Bi", "2d", "1/3", "2/3", 0.8373], ["I", "6i", 0.1646, 0.8354, 0.6739], ["Cl", "3e", 0.5, 0, 0]], "relaxed_in": "r²SCAN", "starting_structure": "a calculated one, made by putting other elements into a structure from the Materials Project or the Crystallography Open Database and relaxing it with the learned potential PET-OMat", "before_relaxation": {"space_group": "P-3m1", "cell": {"a": 8.418, "c": 10.367}, "sites": [["Cs", "1a", 0, 0, 0], ["Cs", "2d", "1/3", "2/3", 0.3162], ["Bi", "2d", "1/3", "2/3", 0.8423], ["I", "6i", 0.1659, 0.8341, 0.679], ["Cl", "3e", 0.5, 0, 0]]}}, "notes_on_the_results": {"notes": ["Relaxed Cs₃Bi₂I₆Cl₃: space group P-3m1, 14 atoms in the primitive cell, 43.57 Å³ per atom, 4.59 g/cm³", "Neighbours: Cs1 has 6 I at 4.07 Å and 6 Cl at 4.17 Å [CsI₆Cl₆ cuboctahedron]. Cs2 has 3 Cl at 3.98 Å and 9 I (6 at 4.17 and 3 at 4.39 Å) [CsCl₃I₉ cuboctahedron]. Bi has 3 Cl at 2.92 Å and 3 I at 2.95 Å. I has 1 Bi at 2.95 Å and 4 Cs (1 at 4.07, 2 at 4.17 and 1 at 4.39 Å). Cl has 2 Bi at 2.92 Å (180° apart) and 4 Cs (2 at 3.98 and 2 at 4.17 Å).", "Formation energy: −1.309 eV per atom, from bcc Cs (space group Im-3m), rhombohedral Bi (space group R-3m), solid I₂ (space group Cmce) and Cl₂ molecules.", "Magnetism: no moments survive from a start with parallel spins.", "Band gap (r²SCAN): 2.38 eV, indirect, from a point near k = (0.11, 0.09, 0) to Γ. At their nearest, the two edges' k-points lie 0.15 Å⁻¹ apart. The least direct gap is 2.41 eV, at Γ. Spin–orbit coupling, which is left out, may narrow this gap. In our tests on 266 insulators with bismuth, pooled over methods from PBE and r²SCAN to hybrids and G₀W₀, it took 0.45 eV off the gap in the median, and up to 1.7. Here k is in the reciprocal axes of the conventional cell."]}, "run_times": {"this_calculation": ["The learned potential PET-MAD, first guess at the structure, which DFT may not use (14 atoms): 13 s on 4 vCPUs (Intel Xeon).", "ABINIT, r²SCAN single point (14 atoms, 18 k-points, spin-polarised, light settings): 8.9 min on 16 vCPUs (Intel Xeon).", "The learned potential PET-OMat, finite-difference Hessian to precondition DFT's relaxation, 2 runs (14 atoms): 9 to 11 s each on 4 vCPUs.", "ABINIT, r²SCAN relaxation, 2 runs (14 atoms, 3 steps): 13 min (36 k-points) and 14 min (18 k-points) on 16 vCPUs.", "ABINIT, r²SCAN single point with band energies (14 atoms, 18 k-points, bands at 79 k-points): 16 min on 16 vCPUs (AMD EPYC).", "Together these used 14 vCPU-hours."]}}